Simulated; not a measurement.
{"formula": "PbS", "space_group": "Fm-3m", "property": "relaxed structure and ground state", "method": {"name": "optB86b-vdW", "program": "VASP 6.6.1", "in_general": "The crystal is relaxed with density functional theory in VASP, a plane-wave PAW code, using optB86b-vdW, a nonlocal van der Waals functional, with spin. DFT starts from a learned potential's guess (PET-MAD or PET-OMat) where that lies near the starting structure, and from the starting structure too where the guess goes far. A few collinear magnetic orders are tried wherever a moment survives, and the relaxation keeps the starting symmetry unless such an order lowers it. All this is at 0 K, for perfectly ordered crystals, without zero-point energy, spin–orbit coupling or a Hubbard U. VASP gives the energies, forces and stresses, and our own optimiser moves the atoms and the cell, with the stress corrected for the finite cutoff.", "caveats": ["Spin–orbit coupling, which is left out, may narrow or close this gap. In our tests on 186 insulators with lead, pooled over methods from PBE and r²SCAN to hybrids and G₀W₀, it took 0.3 eV off the gap in the median, and up to 1.4."]}, "structure": {"cell": {"a": 5.955}, "sites": [["Pb", "4a", 0, 0, 0], ["S", "4b", 0.5, 0.5, 0.5]], "relaxed_in": "optB86b-vdW", "starting_structure": "a measured one from the Crystallography Open Database", "before_relaxation": {"space_group": "Fm-3m", "cell": {"a": 5.93}, "sites": [["Pb", "4a", 0, 0, 0], ["S", "4b", 0.5, 0.5, 0.5]]}}, "values": {"volume_Å3_per_atom": 26.39, "density_g_per_cm3": 7.53, "formation_energy_eV_per_atom": -0.601, "band_gap_eV": 0.41, "least_direct_gap_eV": 0.41, "magnetic_order": "none"}, "measured": ["Measured at 250 K: a = 5.930 Å (Noda et al., Acta Crystallographica C, 1987; COD 9013402). The relaxed volume is 1.3% larger."], "notes_on_the_results": {"notes": ["Relaxed PbS: space group Fm-3m, 2 atoms in the primitive cell, 26.39 Å³ per atom, 7.53 g/cm³", "Neighbours: Pb has 6 S at 2.98 Å [PbS₆ octahedron]. S has 6 Pb at 2.98 Å.", "Formation energy: −0.601 eV per atom, from fcc Pb (space group Fm-3m) and orthorhombic S₈ (space group Fddd).", "Magnetism: no moments survive from a start with parallel spins.", "Band gap (optB86b-vdW): 0.41 eV, direct, at L. Spin–orbit coupling, which is left out, may narrow or close this gap. In our tests on 186 insulators with lead, pooled over methods from PBE and r²SCAN to hybrids and G₀W₀, it took 0.3 eV off the gap in the median, and up to 1.4."]}, "run_times": {"this_calculation": ["VASP, optB86b-vdW single point (2 atoms, 5×5×5 k-mesh, spin-polarised, light settings): 18 s on 16 vCPUs (AMD EPYC).", "The learned potential PET-OMat, finite-difference Hessian to precondition DFT's relaxation, 2 runs (2 atoms): 9 s each on 4 vCPUs (AMD EPYC).", "VASP, optB86b-vdW relaxation, 2 runs (2 atoms, 3 steps): 28 s (5×5×5 k-mesh) and 31 s (7×7×7 k-mesh) on 16 vCPUs.", "VASP, optB86b-vdW single point with band energies (2 atoms, 7×7×7 k-mesh, bands at 109 k-points): 24 s on 16 vCPUs (AMD EPYC).", "Together these used 28 vCPU-minutes."]}}